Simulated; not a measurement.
{"series": "on β-Si₃N₄(0001) with 6.0 NH₂ and 6.0 NH per nm²: first SiCl₄ binds at N–H and loses Cl as HCl; then NH₃ replaces the grafted group's Cl with NH₂, releasing HCl (three times); and in this step AlL₃ binds at the grafted group's N–H and loses L as HL", "what_changes": "the ligand L", "about": "These values are gathered from the members' own records, and the series may have further members that aren't given here. A pair of members is compared in the methods that have both. The methods disagree on it if two put it in opposite orders, each by more than any stated margin, and it's otherwise too close to tell if one is within that margin. Signs are counted likewise. A percentage is null where the mean size is within the margin. Agreement between methods doesn't show that they're right.", "quantities": [{"quantity": "the barrier from the lowest earlier minimum on the surface to the saddle, in eV", "methods_and_checks": ["Plane-wave PAW DFT on slabs in VASP 6.6.1, with no zero-point terms. A learned potential proposed the structures, r²SCAN+rVV10 converged them, and any other method is a single point on those. This sort of step missed our check against measurements. Against 4 measured apparent activation energies, of silanes with silica's OH and of water with Al–CH₃, with zero-point terms added, r²SCAN+rVV10 was off by 0.27 eV on average (31% of their mean size), and too low in 2. On the same structures the error was 0.26 eV (30%) in HSE06-D3(BJ), 0.28 eV (33%) in rev-vdW-DF2, 0.48 eV (56%) in RPBE. Of 5 differences over 0.3 eV between those cases, r²SCAN+rVV10 had the right sign in 3, and was off by 0.45 eV (55%) on average. One reference was measured in supercritical CO₂, and one is our slope through two measured rates. No barrier of a metal precursor, or on a nitride, was checked. As a rough test of energies, one molecule's ligand exchanges in r²SCAN+rVV10 released this share of a whole cycle's measured heat, which includes the film's condensation: 72% for Al₂O₃. These checks, and any counts of repeated searches, are from calculations in our DFT code, another code. On our DFT code's structures for 81 cases, VASP's barriers and energies differed from that code's by a mean 0.016 eV in r²SCAN+rVV10 (1.4% of their mean size), by 0.009 eV or less in HSE06-D3(BJ) and RPBE (under 1%), and by 0.031 eV in rev-vdW-DF2 (3%). In the 38 quickest of 64 cases that were repeated whole, r²SCAN+rVV10's values differed by a median 0.013 eV (1%). But three of those searches ended with another path or site, and had values up to fourfold, or 1.5 eV, apart. RPBE has no dispersion term, so can put a state that dispersion binds, as it does a large adsorbed molecule, far too high. The methods' agreement is therefore also counted without it. A value “on a cluster” is a hybrid's on the slab, corrected to the named method on a cluster that is cut from it, and so isn't independent of that hybrid's."], "members": [{"member": "Cl (monomer)", "r²SCAN+rVV10": 0.82, "CCSD(T) on a cluster": 0.92, "HSE06-D3(BJ)": 0.8, "rev-vdW-DF2": 0.83, "RPBE": 0.89, "ωB97M-V on a cluster": 0.88}, {"member": "Me (monomer)", "r²SCAN+rVV10": 1.19, "CCSD(T) on a cluster": 1.41, "HSE06-D3(BJ)": 1.27, "rev-vdW-DF2": 1.16, "RPBE": 1.12, "ωB97M-V on a cluster": 1.4}], "agreement": {"margin": 0.03, "all methods but CCSD(T) on a cluster and RPBE and ωB97M-V on a cluster": {"on_each_member's_sign": {"agree": 2, "disagree": 0}, "on_each_pair's_order": {"agree": 1, "disagree": 0}}, "all methods": {"on_each_member's_sign": {"agree": 2, "disagree": 0}, "on_each_pair's_order": {"agree": 1, "disagree": 0}}, "HSE06-D3(BJ) against r²SCAN+rVV10": {"on_each_member's_sign": {"agree": 2, "disagree": 0}, "on_each_pair's_order": {"agree": 1, "disagree": 0}, "mean_difference": 0.03, "mean_absolute_difference_as_percent_of_the_mean_size": 5.0, "mean_absolute_difference_in_changes_between_members_as_percent_of_their_mean_size": 27.0}, "rev-vdW-DF2 against r²SCAN+rVV10": {"on_each_member's_sign": {"agree": 2, "disagree": 0}, "on_each_pair's_order": {"agree": 1, "disagree": 0}, "mean_difference": -0.01, "mean_absolute_difference_as_percent_of_the_mean_size": 2.0, "mean_absolute_difference_in_changes_between_members_as_percent_of_their_mean_size": 10.8}, "CCSD(T) on a cluster against r²SCAN+rVV10": {"on_each_member's_sign": {"agree": 2, "disagree": 0}, "on_each_pair's_order": {"agree": 1, "disagree": 0}, "mean_difference": 0.16, "mean_absolute_difference_as_percent_of_the_mean_size": 15.9, "mean_absolute_difference_in_changes_between_members_as_percent_of_their_mean_size": 32.4}, "RPBE against r²SCAN+rVV10": {"on_each_member's_sign": {"agree": 2, "disagree": 0}, "on_each_pair's_order": {"agree": 1, "disagree": 0}, "mean_difference": 0.0, "mean_absolute_difference_as_percent_of_the_mean_size": 7.0, "mean_absolute_difference_in_changes_between_members_as_percent_of_their_mean_size": 37.8}, "ωB97M-V on a cluster against r²SCAN+rVV10": {"on_each_member's_sign": {"agree": 2, "disagree": 0}, "on_each_pair's_order": {"agree": 1, "disagree": 0}, "mean_difference": 0.135, "mean_absolute_difference_as_percent_of_the_mean_size": 13.4, "mean_absolute_difference_in_changes_between_members_as_percent_of_their_mean_size": 40.5}}}, {"quantity": "the largest rise on the whole way from the reactants to the products, any desorption included, in eV", "methods_and_checks": ["Plane-wave PAW DFT on slabs in VASP 6.6.1, with no zero-point terms. A learned potential proposed the structures, r²SCAN+rVV10 converged them, and any other method is a single point on those. This sort of step missed our check against measurements. Against 4 measured apparent activation energies, of silanes with silica's OH and of water with Al–CH₃, with zero-point terms added, r²SCAN+rVV10 was off by 0.27 eV on average (31% of their mean size), and too low in 2. On the same structures the error was 0.26 eV (30%) in HSE06-D3(BJ), 0.28 eV (33%) in rev-vdW-DF2, 0.48 eV (56%) in RPBE. Of 5 differences over 0.3 eV between those cases, r²SCAN+rVV10 had the right sign in 3, and was off by 0.45 eV (55%) on average. One reference was measured in supercritical CO₂, and one is our slope through two measured rates. No barrier of a metal precursor, or on a nitride, was checked. As a rough test of energies, one molecule's ligand exchanges in r²SCAN+rVV10 released this share of a whole cycle's measured heat, which includes the film's condensation: 72% for Al₂O₃. These checks, and any counts of repeated searches, are from calculations in our DFT code, another code. On our DFT code's structures for 81 cases, VASP's barriers and energies differed from that code's by a mean 0.016 eV in r²SCAN+rVV10 (1.4% of their mean size), by 0.009 eV or less in HSE06-D3(BJ) and RPBE (under 1%), and by 0.031 eV in rev-vdW-DF2 (3%). In the 38 quickest of 64 cases that were repeated whole, r²SCAN+rVV10's values differed by a median 0.013 eV (1%). But three of those searches ended with another path or site, and had values up to fourfold, or 1.5 eV, apart. RPBE has no dispersion term, so can put a state that dispersion binds, as it does a large adsorbed molecule, far too high. The methods' agreement is therefore also counted without it. A value “on a cluster” is a hybrid's on the slab, corrected to the named method on a cluster that is cut from it, and so isn't independent of that hybrid's."], "members": [{"member": "Cl (monomer)", "r²SCAN+rVV10": 1.17, "CCSD(T) on a cluster": 1.05, "HSE06-D3(BJ)": 1.11, "rev-vdW-DF2": 1.11, "RPBE": 0.89, "ωB97M-V on a cluster": 1.07}, {"member": "Me (monomer)", "r²SCAN+rVV10": 1.19, "CCSD(T) on a cluster": 1.41, "HSE06-D3(BJ)": 1.27, "rev-vdW-DF2": 1.16, "RPBE": 1.12, "ωB97M-V on a cluster": 1.4}], "agreement": {"margin": 0.03, "all methods but CCSD(T) on a cluster and RPBE and ωB97M-V on a cluster": {"on_each_member's_sign": {"agree": 2, "disagree": 0}, "on_each_pair's_order": {"agree": 0, "disagree": 0, "too_close_to_tell": 1}}, "all methods": {"on_each_member's_sign": {"agree": 2, "disagree": 0}, "on_each_pair's_order": {"agree": 0, "disagree": 0, "too_close_to_tell": 1}}, "HSE06-D3(BJ) against r²SCAN+rVV10": {"on_each_member's_sign": {"agree": 2, "disagree": 0}, "on_each_pair's_order": {"agree": 0, "disagree": 0, "too_close_to_tell": 1}, "mean_difference": 0.01, "mean_absolute_difference_as_percent_of_the_mean_size": 5.9, "mean_absolute_difference_in_changes_between_members_as_percent_of_their_mean_size": null}, "rev-vdW-DF2 against r²SCAN+rVV10": {"on_each_member's_sign": {"agree": 2, "disagree": 0}, "on_each_pair's_order": {"agree": 0, "disagree": 0, "too_close_to_tell": 1}, "mean_difference": -0.045, "mean_absolute_difference_as_percent_of_the_mean_size": 3.8, "mean_absolute_difference_in_changes_between_members_as_percent_of_their_mean_size": null}, "CCSD(T) on a cluster against r²SCAN+rVV10": {"on_each_member's_sign": {"agree": 2, "disagree": 0}, "on_each_pair's_order": {"agree": 0, "disagree": 0, "too_close_to_tell": 1}, "mean_difference": 0.05, "mean_absolute_difference_as_percent_of_the_mean_size": 14.4, "mean_absolute_difference_in_changes_between_members_as_percent_of_their_mean_size": null}, "RPBE against r²SCAN+rVV10": {"on_each_member's_sign": {"agree": 2, "disagree": 0}, "on_each_pair's_order": {"agree": 0, "disagree": 0, "too_close_to_tell": 1}, "mean_difference": -0.175, "mean_absolute_difference_as_percent_of_the_mean_size": 14.8, "mean_absolute_difference_in_changes_between_members_as_percent_of_their_mean_size": null}, "ωB97M-V on a cluster against r²SCAN+rVV10": {"on_each_member's_sign": {"agree": 2, "disagree": 0}, "on_each_pair's_order": {"agree": 0, "disagree": 0, "too_close_to_tell": 1}, "mean_difference": 0.055, "mean_absolute_difference_as_percent_of_the_mean_size": 13.1, "mean_absolute_difference_in_changes_between_members_as_percent_of_their_mean_size": null}}}, {"quantity": "the saddle's energy from the gas, in eV", "methods_and_checks": ["Plane-wave PAW DFT on slabs in VASP 6.6.1, with no zero-point terms. A learned potential proposed the structures, r²SCAN+rVV10 converged them, and any other method is a single point on those. This sort of step missed our check against measurements. Against 4 measured apparent activation energies, of silanes with silica's OH and of water with Al–CH₃, with zero-point terms added, r²SCAN+rVV10 was off by 0.27 eV on average (31% of their mean size), and too low in 2. On the same structures the error was 0.26 eV (30%) in HSE06-D3(BJ), 0.28 eV (33%) in rev-vdW-DF2, 0.48 eV (56%) in RPBE. Of 5 differences over 0.3 eV between those cases, r²SCAN+rVV10 had the right sign in 3, and was off by 0.45 eV (55%) on average. One reference was measured in supercritical CO₂, and one is our slope through two measured rates. No barrier of a metal precursor, or on a nitride, was checked. As a rough test of energies, one molecule's ligand exchanges in r²SCAN+rVV10 released this share of a whole cycle's measured heat, which includes the film's condensation: 72% for Al₂O₃. These checks, and any counts of repeated searches, are from calculations in our DFT code, another code. On our DFT code's structures for 81 cases, VASP's barriers and energies differed from that code's by a mean 0.016 eV in r²SCAN+rVV10 (1.4% of their mean size), by 0.009 eV or less in HSE06-D3(BJ) and RPBE (under 1%), and by 0.031 eV in rev-vdW-DF2 (3%). In the 38 quickest of 64 cases that were repeated whole, r²SCAN+rVV10's values differed by a median 0.013 eV (1%). But three of those searches ended with another path or site, and had values up to fourfold, or 1.5 eV, apart. RPBE has no dispersion term, so can put a state that dispersion binds, as it does a large adsorbed molecule, far too high. The methods' agreement is therefore also counted without it. A value “on a cluster” is a hybrid's on the slab, corrected to the named method on a cluster that is cut from it, and so isn't independent of that hybrid's."], "members": [{"member": "Cl (monomer)", "r²SCAN+rVV10": -1.66, "CCSD(T) on a cluster": -1.6, "HSE06-D3(BJ)": -1.76, "rev-vdW-DF2": -1.49, "RPBE": -0.48, "ωB97M-V on a cluster": -1.64}, {"member": "Me (monomer)", "r²SCAN+rVV10": -0.41, "CCSD(T) on a cluster": -0.2, "HSE06-D3(BJ)": -0.34, "rev-vdW-DF2": -0.28, "RPBE": 0.56, "ωB97M-V on a cluster": -0.18}], "agreement": {"margin": 0.03, "all methods but CCSD(T) on a cluster and RPBE and ωB97M-V on a cluster": {"on_each_member's_sign": {"agree": 2, "disagree": 0}, "on_each_pair's_order": {"agree": 1, "disagree": 0}}, "all methods": {"on_each_member's_sign": {"agree": 1, "disagree": 1}, "on_each_pair's_order": {"agree": 1, "disagree": 0}}, "HSE06-D3(BJ) against r²SCAN+rVV10": {"on_each_member's_sign": {"agree": 2, "disagree": 0}, "on_each_pair's_order": {"agree": 1, "disagree": 0}, "mean_difference": -0.015, "mean_absolute_difference_as_percent_of_the_mean_size": 8.2, "mean_absolute_difference_in_changes_between_members_as_percent_of_their_mean_size": 13.6}, "rev-vdW-DF2 against r²SCAN+rVV10": {"on_each_member's_sign": {"agree": 2, "disagree": 0}, "on_each_pair's_order": {"agree": 1, "disagree": 0}, "mean_difference": 0.15, "mean_absolute_difference_as_percent_of_the_mean_size": 14.5, "mean_absolute_difference_in_changes_between_members_as_percent_of_their_mean_size": 3.2}, "CCSD(T) on a cluster against r²SCAN+rVV10": {"on_each_member's_sign": {"agree": 2, "disagree": 0}, "on_each_pair's_order": {"agree": 1, "disagree": 0}, "mean_difference": 0.135, "mean_absolute_difference_as_percent_of_the_mean_size": 13.0, "mean_absolute_difference_in_changes_between_members_as_percent_of_their_mean_size": 12.0}, "RPBE against r²SCAN+rVV10": {"on_each_member's_sign": {"agree": 1, "disagree": 1}, "on_each_pair's_order": {"agree": 1, "disagree": 0}, "mean_difference": 1.07, "mean_absolute_difference_as_percent_of_the_mean_size": 103.9, "mean_absolute_difference_in_changes_between_members_as_percent_of_their_mean_size": 16.8}, "ωB97M-V on a cluster against r²SCAN+rVV10": {"on_each_member's_sign": {"agree": 2, "disagree": 0}, "on_each_pair's_order": {"agree": 1, "disagree": 0}, "mean_difference": 0.125, "mean_absolute_difference_as_percent_of_the_mean_size": 12.1, "mean_absolute_difference_in_changes_between_members_as_percent_of_their_mean_size": 16.8}}}, {"quantity": "the adsorption energy, in eV", "methods_and_checks": ["Plane-wave PAW DFT on slabs in VASP 6.6.1, with no zero-point terms. A learned potential proposed the structures, r²SCAN+rVV10 converged them, and any other method is a single point on those. This sort of step missed our check against measurements. Against 4 measured apparent activation energies, of silanes with silica's OH and of water with Al–CH₃, with zero-point terms added, r²SCAN+rVV10 was off by 0.27 eV on average (31% of their mean size), and too low in 2. On the same structures the error was 0.26 eV (30%) in HSE06-D3(BJ), 0.28 eV (33%) in rev-vdW-DF2, 0.48 eV (56%) in RPBE. Of 5 differences over 0.3 eV between those cases, r²SCAN+rVV10 had the right sign in 3, and was off by 0.45 eV (55%) on average. One reference was measured in supercritical CO₂, and one is our slope through two measured rates. No barrier of a metal precursor, or on a nitride, was checked. As a rough test of energies, one molecule's ligand exchanges in r²SCAN+rVV10 released this share of a whole cycle's measured heat, which includes the film's condensation: 72% for Al₂O₃. These checks, and any counts of repeated searches, are from calculations in our DFT code, another code. On our DFT code's structures for 81 cases, VASP's barriers and energies differed from that code's by a mean 0.016 eV in r²SCAN+rVV10 (1.4% of their mean size), by 0.009 eV or less in HSE06-D3(BJ) and RPBE (under 1%), and by 0.031 eV in rev-vdW-DF2 (3%). In the 38 quickest of 64 cases that were repeated whole, r²SCAN+rVV10's values differed by a median 0.013 eV (1%). But three of those searches ended with another path or site, and had values up to fourfold, or 1.5 eV, apart. RPBE has no dispersion term, so can put a state that dispersion binds, as it does a large adsorbed molecule, far too high. The methods' agreement is therefore also counted without it. A value “on a cluster” is a hybrid's on the slab, corrected to the named method on a cluster that is cut from it, and so isn't independent of that hybrid's."], "members": [{"member": "Cl (monomer)", "r²SCAN+rVV10": -2.48, "CCSD(T) on a cluster": -2.52, "HSE06-D3(BJ)": -2.56, "rev-vdW-DF2": -2.31, "RPBE": -1.37, "ωB97M-V on a cluster": -2.52}, {"member": "Me (monomer)", "r²SCAN+rVV10": -1.61, "CCSD(T) on a cluster": -1.61, "HSE06-D3(BJ)": -1.61, "rev-vdW-DF2": -1.44, "RPBE": -0.56, "ωB97M-V on a cluster": -1.58}], "agreement": {"margin": 0.03, "all methods but CCSD(T) on a cluster and RPBE and ωB97M-V on a cluster": {"on_each_member's_sign": {"agree": 2, "disagree": 0}, "on_each_pair's_order": {"agree": 1, "disagree": 0}}, "all methods": {"on_each_member's_sign": {"agree": 2, "disagree": 0}, "on_each_pair's_order": {"agree": 1, "disagree": 0}}, "HSE06-D3(BJ) against r²SCAN+rVV10": {"on_each_member's_sign": {"agree": 2, "disagree": 0}, "on_each_pair's_order": {"agree": 1, "disagree": 0}, "mean_difference": -0.04, "mean_absolute_difference_as_percent_of_the_mean_size": 2.0, "mean_absolute_difference_in_changes_between_members_as_percent_of_their_mean_size": 9.2}, "rev-vdW-DF2 against r²SCAN+rVV10": {"on_each_member's_sign": {"agree": 2, "disagree": 0}, "on_each_pair's_order": {"agree": 1, "disagree": 0}, "mean_difference": 0.17, "mean_absolute_difference_as_percent_of_the_mean_size": 8.3, "mean_absolute_difference_in_changes_between_members_as_percent_of_their_mean_size": 0.0}, "CCSD(T) on a cluster against r²SCAN+rVV10": {"on_each_member's_sign": {"agree": 2, "disagree": 0}, "on_each_pair's_order": {"agree": 1, "disagree": 0}, "mean_difference": -0.02, "mean_absolute_difference_as_percent_of_the_mean_size": 1.0, "mean_absolute_difference_in_changes_between_members_as_percent_of_their_mean_size": 4.6}, "RPBE against r²SCAN+rVV10": {"on_each_member's_sign": {"agree": 2, "disagree": 0}, "on_each_pair's_order": {"agree": 1, "disagree": 0}, "mean_difference": 1.08, "mean_absolute_difference_as_percent_of_the_mean_size": 52.8, "mean_absolute_difference_in_changes_between_members_as_percent_of_their_mean_size": 6.9}, "ωB97M-V on a cluster against r²SCAN+rVV10": {"on_each_member's_sign": {"agree": 2, "disagree": 0}, "on_each_pair's_order": {"agree": 1, "disagree": 0}, "mean_difference": -0.005, "mean_absolute_difference_as_percent_of_the_mean_size": 1.7, "mean_absolute_difference_in_changes_between_members_as_percent_of_their_mean_size": 8.0}}}, {"quantity": "the reaction energy, in eV", "methods_and_checks": ["Plane-wave PAW DFT on slabs in VASP 6.6.1, with no zero-point terms. A learned potential proposed the structures, r²SCAN+rVV10 converged them, and any other method is a single point on those. This sort of step missed our check against measurements. Against 4 measured apparent activation energies, of silanes with silica's OH and of water with Al–CH₃, with zero-point terms added, r²SCAN+rVV10 was off by 0.27 eV on average (31% of their mean size), and too low in 2. On the same structures the error was 0.26 eV (30%) in HSE06-D3(BJ), 0.28 eV (33%) in rev-vdW-DF2, 0.48 eV (56%) in RPBE. Of 5 differences over 0.3 eV between those cases, r²SCAN+rVV10 had the right sign in 3, and was off by 0.45 eV (55%) on average. One reference was measured in supercritical CO₂, and one is our slope through two measured rates. No barrier of a metal precursor, or on a nitride, was checked. As a rough test of energies, one molecule's ligand exchanges in r²SCAN+rVV10 released this share of a whole cycle's measured heat, which includes the film's condensation: 72% for Al₂O₃. These checks, and any counts of repeated searches, are from calculations in our DFT code, another code. On our DFT code's structures for 81 cases, VASP's barriers and energies differed from that code's by a mean 0.016 eV in r²SCAN+rVV10 (1.4% of their mean size), by 0.009 eV or less in HSE06-D3(BJ) and RPBE (under 1%), and by 0.031 eV in rev-vdW-DF2 (3%). In the 38 quickest of 64 cases that were repeated whole, r²SCAN+rVV10's values differed by a median 0.013 eV (1%). But three of those searches ended with another path or site, and had values up to fourfold, or 1.5 eV, apart. RPBE has no dispersion term, so can put a state that dispersion binds, as it does a large adsorbed molecule, far too high. The methods' agreement is therefore also counted without it. A value “on a cluster” is a hybrid's on the slab, corrected to the named method on a cluster that is cut from it, and so isn't independent of that hybrid's."], "members": [{"member": "Cl (monomer)", "r²SCAN+rVV10": -1.32, "CCSD(T) on a cluster": -1.47, "HSE06-D3(BJ)": -1.45, "rev-vdW-DF2": -1.21, "RPBE": -0.58, "ωB97M-V on a cluster": -1.45}, {"member": "Me (monomer)", "r²SCAN+rVV10": -2.34, "HSE06-D3(BJ)": -2.35, "rev-vdW-DF2": -2.18, "RPBE": -1.53}], "agreement": {"margin": 0.03, "all methods but CCSD(T) on a cluster and RPBE and ωB97M-V on a cluster": {"on_each_member's_sign": {"agree": 2, "disagree": 0}, "on_each_pair's_order": {"agree": 1, "disagree": 0}}, "all methods": {"on_each_member's_sign": {"agree": 2, "disagree": 0}, "on_each_pair's_order": {"agree": 1, "disagree": 0}}, "HSE06-D3(BJ) against r²SCAN+rVV10": {"on_each_member's_sign": {"agree": 2, "disagree": 0}, "on_each_pair's_order": {"agree": 1, "disagree": 0}, "mean_difference": -0.07, "mean_absolute_difference_as_percent_of_the_mean_size": 3.8, "mean_absolute_difference_in_changes_between_members_as_percent_of_their_mean_size": 11.8}, "rev-vdW-DF2 against r²SCAN+rVV10": {"on_each_member's_sign": {"agree": 2, "disagree": 0}, "on_each_pair's_order": {"agree": 1, "disagree": 0}, "mean_difference": 0.135, "mean_absolute_difference_as_percent_of_the_mean_size": 7.4, "mean_absolute_difference_in_changes_between_members_as_percent_of_their_mean_size": 4.9}, "RPBE against r²SCAN+rVV10": {"on_each_member's_sign": {"agree": 2, "disagree": 0}, "on_each_pair's_order": {"agree": 1, "disagree": 0}, "mean_difference": 0.775, "mean_absolute_difference_as_percent_of_the_mean_size": 42.3, "mean_absolute_difference_in_changes_between_members_as_percent_of_their_mean_size": 6.9}}}]}